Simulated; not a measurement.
{"property": "core-level binding energies and their shifts (XPS)", "surface": "Si(111), with one H on each top Si atom", "species": "What this step leaves on the surface.", "step": "Ligand exchange on a hydrogen-ended face, on Si(111), with one H on each top Si atom: Hf(NEtMe)₄ binds at Si–H and loses NEtMe as HNEtMe", "equation": "Si–H* + Hf(NEtMe)₄ → Si–Hf(NEtMe)₃* + HNEtMe", "notation": "A star marks what is bound to the surface. NEtMe is ethylmethylamido.", "molecules": ["Hf(NEtMe)₄, tetrakis(ethylmethylamido)hafnium (TEMAH)", "HNEtMe, ethylmethylamine"], "structure_from": "r²SCAN+rVV10 in our DFT code relaxed it, after a search with a learned potential. In that functional the step's energy is -0.24 eV, where a negative one is downhill. That doesn't show that the step occurs, and the product may have lower forms.", "series": ["Core levels after a step on several surfaces: Hf(NEtMe)₄ binds at X–H and loses NEtMe as HNEtMe, changing the surface", "Core levels after a step on Si(111), with one H on each top Si atom: HfL₄ binds at Si–H and loses L as HL, changing the ligand L"], "slab": "The slab was cut from the bulk crystal, with 3 bilayers and an H-capped back. The lowest bilayer and its H are held. Here its cell has 54 Si, 41 H, Hf, 9 C and 3 N in all, on 1.15 nm², which makes 0.87 of the added species per nm².", "definition": "A binding energy is the energy that takes one electron out of that atom's core shell, with the other electrons relaxed and the nuclei held, as in the main line of an X-ray photoelectron spectrum (XPS). It counts from the clean face's vacuum level, with the substrate's own lines held where they are on the clean face, as spectra are aligned in practice. A measured spectrum counts from the sample's Fermi level, and so lies several eV lower, so it's the distances between the lines here, the substrate's included, that compare with one. A shift is this line less the other, so that a positive one is a higher binding energy. Its initial-state part is the change in the depth of the shell's Kohn–Sham level without a hole, and its final-state part is the rest, which is negative where the hole is better screened. Satellites, multiplets and vibrations are left out.", "method": "Plane-wave PAW DFT in VASP 6.6.1, in r²SCAN, HSE06 and PBEsol, all on that one structure, with a cutoff of 450 eV, real-space projectors, Gaussian smearing of 0.05 eV, a shifted 2×2 mesh, and the Coulomb kernel cut off across the vacuum. The PAW files are Si_GW, H, Hf_sv_GW, C and N_GW. Each energy is the difference of two self-consistent total energies, with and without the hole (ΔSCF). The hole is spherical and has no spin, and the rest of the core is frozen. The runs have no spin. The electron leaves the slab. Our own classical correction turns the thin slab, with a hole in every cell, into a thick solid with one hole. It treats the hole as a charge in a layered dielectric (after Komsa and Pasquarello, Phys. Rev. Lett. 110, 095505, 2013), whose permittivity is the slab's own answer to a field in r²SCAN. With a hole the bands' fillings are held, with few or no empty bands, so VASP's warnings of too few bands and of their order are expected. The energy is minimised until a step gains under 3 meV, or for at most 16 steps (twice, if those still gain over 30), in PBEsol from the ground state's orbitals, and then in each other functional from the last one's. That aims at the state which grows out of the ground state, though where the hole pulls an empty level down, electrons can drift into it. HSE06 took one point of that mesh, plus r²SCAN's change from there to the whole mesh. Charges are Bader's, from critic2, and count the hole's own. They're only a rough guide to a shift, since a hole makes its atom's basin swell, and the border between two atoms of one element moves easily. So a species' gain of Bader electrons overstates what the hole draws from the slab, most of all where its atom is bonded to the surface. A bond here is a distance within about 0.4 Å of the sum of two covalent radii.", "scale": "The calculation gives only differences, so each functional is made to match one measured line of each element, which no shift depends on: Hf 4f7/2 at 14.2 eV from the Fermi level in hafnium (as given by the X-Ray Data Booklet), with HSE06 made to match r²SCAN on HfCl4 gas instead; N 1s at 405.52 eV in NH3 gas (as given by Jana and Herbert, 2023); C 1s at 290.84 eV in CH4 gas (as given by Wang and Chong, 2025); Si 2p3/2 at 107.1 eV in SiH4 gas (our estimate from the 107.3 eV that Ozaki et al., 2016 give for Si 2p, which we take for the doublet's centre). ", "known_errors": "Our lab check was on bare and ended faces of Si, Ge, diamond and SiC, small organic molecules on Si and Ge, and bare III–V faces. r²SCAN missed 31 measured shifts between two lines of one element in one sample by 0.12 eV on average, or 25% of their mean size (HSE06 by 0.12 eV and PBEsol by 0.14 eV), and by 0.6 at most, and had the right sign in 24 of the 25 of 0.2 eV or more. It missed 6 distances between lines of unlike elements by 0.17 eV on average, or 0.06% (HSE06 by 0.16 eV and PBEsol by 0.24 eV), and by 0.3 at most. In a change of those from one species or surface to another it missed by 0.23 eV, or 25% of the changes' mean size. That met our own marks. It had no case like this one, with such a species on this sort of substrate, so these values' errors may be larger. A transition metal's own line in a compound is less sure: r²SCAN missed 6 measured shifts of Ti, Cr, Fe and Co between gases by 0.45 eV on average, or 18% (HSE06 by 0.30 eV). The scale of Hf is set in a metallic crystal, and carries over to other materials less well. On such scales r²SCAN's binding energies of gases were off from measurements by -0.1 to +0.1 eV for Sn, -1.2 to -0.3 eV for Ti, -1.1 to -0.3 eV for Cr, +0.3 to +0.4 eV for Fe and +0.2 to +0.9 eV for Co (at most 0.3%), and no other element was tested. A distance between such a line and another element's has that error too, and shifts between like compounds should be surer. On the molecules by which we chose the PAW files, r²SCAN's shifts differed on average from those of all-electron PySCF, whose whole core relaxes, by 0.04 eV for Hf (2%; 3 molecules; 0.25 eV in the final-state part alone), 0.04 eV for N (1%; 8 molecules; 0.02 eV in the final-state part alone), 0.05 eV for C (1%; 10 molecules; 0.03 eV in the final-state part alone) and 0.18 eV for Si (7%; 6 molecules; 0.11 eV in the final-state part alone). In tests on a few insulators and semiconductors, a line moved by 0.03 eV on average and 0.16 at most with the holes twice as far apart, at the same coverage (21 holes, in PBEsol); by 0.03 eV on average and 0.10 at most with a thicker slab (9 holes, in PBEsol); by 0.01 eV on average and 0.08 at most with a finer k-mesh (15 holes, in PBEsol); by 0.03 eV on average and 0.13 at most with a cutoff of 600 eV and exact projectors (9 holes, in r²SCAN). No shift of a surface species from a free molecule was checked against measurements, and such a one also has the error of the face's vacuum level. The lines are for this coverage, and include the field of the species in the other cells. In three PBEsol tests outside metals, a quarter of the coverage moved a line by 0.14 to 0.37 eV, or 14 to 27% of the species' change to the vacuum level. A line also depends on its structure: bonds 0.02 Å shorter moved one molecule's Hf 4f by 0.22 eV.", "substrate": {"about": "Its own lines are of a hole on one atom near the clean slab's middle, which is only 4 Å under its outermost atoms, moved by their initial-state shifts to the mean of that element's atoms there.", "binding_energy_eV": {"Si 2p3/2": {"r²SCAN": 103.99, "HSE06": 104.06, "PBEsol": 104.13}}, "electronic_permittivity_in_the_slab's_middle_in_r²SCAN": 10.9, "change_of_the_vacuum_level_from_the_clean_face's_in_r²SCAN_eV": -1.04}, "lines": [{"line": "Hf 4f7/2", "atom": "Hf1", "which_is": "Hf in C9H24HfN3, bonded to 3 N, and to Si of the surface", "atoms_like_it_with_itself": 1, "bond_lengths_ang": {"N": [2.01, 2.01, 2.01], "surface Si": [2.83]}, "height_over_the_clean_face's_outermost_heavy_atom_ang": 3.1, "binding_energy_eV": {"r²SCAN": 20.3, "HSE06": 20.24, "PBEsol": 20.04}, "shifts": [{"from": "free Hf(NEtMe)4's Hf bonded to 4 N", "eV": {"r²SCAN": 0.16, "HSE06": 0.11, "PBEsol": 0.18}, "initial-state_part_in_r²SCAN_eV": 1.46, "final-state_part_in_r²SCAN_eV": -1.3}], "in_r²SCAN": {"bader_charge_without_and_with_the_hole_e": [2.15, 1.99], "species'_gain_of_bader_electrons_with_the_hole": 0.43, "correction_for_the_hole's_images_already_included_eV": 3.11}}, {"line": "N 1s", "atom": "N2", "which_is": "N in C9H24HfN3, bonded to 2 C and Hf", "atoms_like_it_with_itself": 3, "bond_lengths_ang": {"C": [1.45, 1.45], "Hf": [2.01]}, "height_over_the_clean_face's_outermost_heavy_atom_ang": 3.8, "binding_energy_eV": {"r²SCAN": 402.97, "HSE06": 402.98, "PBEsol": 403.14}, "shifts": [{"from": "free Hf(NEtMe)4's N bonded to 2 C and Hf", "eV": {"r²SCAN": 0.22, "HSE06": 0.17, "PBEsol": 0.2}, "initial-state_part_in_r²SCAN_eV": 1.4, "final-state_part_in_r²SCAN_eV": -1.18}], "in_r²SCAN": {"bader_charge_without_and_with_the_hole_e": [-1.3, -1.19], "species'_gain_of_bader_electrons_with_the_hole": 0.2, "correction_for_the_hole's_images_already_included_eV": 3.18}}, {"line": "C 1s", "atom": "C3", "which_is": "C in C9H24HfN3, bonded to 3 H and N", "atoms_like_it_with_itself": 3, "bond_lengths_ang": {"H": [1.1, 1.1, 1.1], "N": [1.45]}, "height_over_the_clean_face's_outermost_heavy_atom_ang": 3.6, "binding_energy_eV": {"r²SCAN": 290.64, "HSE06": 290.64, "PBEsol": 290.59}, "shifts": [{"from": "free Hf(NEtMe)4's C bonded to 3 H and N (the mean of 4 such atoms, at 290.79 eV in r²SCAN, which lie from 290.73 to 290.92)", "eV": {"r²SCAN": -0.14, "HSE06": -0.17, "PBEsol": -0.17}, "initial-state_part_in_r²SCAN_eV": 1.1, "final-state_part_in_r²SCAN_eV": -1.24}], "in_r²SCAN": {"bader_charge_without_and_with_the_hole_e": [0.43, -0.76], "species'_gain_of_bader_electrons_with_the_hole": 0.16, "correction_for_the_hole's_images_already_included_eV": 3.16}}, {"line": "C 1s", "atom": "C4", "which_is": "C in C9H24HfN3, bonded to 2 H, N and C", "atoms_like_it_with_itself": 3, "bond_lengths_ang": {"H": [1.09, 1.1], "N": [1.45], "C": [1.53]}, "height_over_the_clean_face's_outermost_heavy_atom_ang": 4.6, "binding_energy_eV": {"r²SCAN": 290.88, "HSE06": 290.89, "PBEsol": 290.89}, "shifts": [{"from": "free Hf(NEtMe)4's C bonded to 2 H, N and C", "eV": {"r²SCAN": 0.07, "HSE06": 0.03, "PBEsol": 0.05}, "initial-state_part_in_r²SCAN_eV": 1.11, "final-state_part_in_r²SCAN_eV": -1.04}], "in_r²SCAN": {"bader_charge_without_and_with_the_hole_e": [0.44, -0.73], "species'_gain_of_bader_electrons_with_the_hole": 0.15, "correction_for_the_hole's_images_already_included_eV": 3.32}}, {"line": "C 1s", "atom": "C5", "which_is": "C in C9H24HfN3, bonded to 3 H and C", "atoms_like_it_with_itself": 3, "bond_lengths_ang": {"H": [1.09, 1.09, 1.09], "C": [1.53]}, "height_over_the_clean_face's_outermost_heavy_atom_ang": 3.9, "binding_energy_eV": {"r²SCAN": 289.81, "HSE06": 289.8, "PBEsol": 289.8}, "shifts": [{"from": "free Hf(NEtMe)4's C bonded to 3 H and C", "eV": {"r²SCAN": -0.29, "HSE06": -0.32, "PBEsol": -0.3}, "initial-state_part_in_r²SCAN_eV": 0.9, "final-state_part_in_r²SCAN_eV": -1.19}], "in_r²SCAN": {"bader_charge_without_and_with_the_hole_e": [0.01, -1.08], "species'_gain_of_bader_electrons_with_the_hole": 0.12, "correction_for_the_hole's_images_already_included_eV": 3.22}}, {"line": "Si 2p3/2", "atom": "Si6", "which_is": "surface Si bonded to 3 Si, and to Hf of the species", "atoms_like_it_with_itself": 1, "bond_lengths_ang": {"Si": [2.37, 2.37, 2.37], "species Hf": [2.83]}, "height_over_the_clean_face's_outermost_heavy_atom_ang": 0.2, "binding_energy_eV": {"r²SCAN": 103.61, "HSE06": 103.71, "PBEsol": 103.79}, "shifts": [{"from": "the substrate's own line", "eV": {"r²SCAN": -0.39, "HSE06": -0.35, "PBEsol": -0.34}, "initial-state_part_in_r²SCAN_eV": -0.4, "final-state_part_in_r²SCAN_eV": 0.01}], "in_r²SCAN": {"bader_charge_without_and_with_the_hole_e": [-0.12, -1.44], "correction_for_the_hole's_images_already_included_eV": 2.69}}], "agreement_of_the_functionals": {"shifts_whose_sign_they_agree_on": 5, "shifts_whose_sign_they_disagree_on": 0, "other_shifts_within_0.1_eV_of_zero_in_one_or_more": 1, "their_mean_span": "0.04 eV, or 21% of the shifts' mean size"}, "clean_face's_top_atoms'_binding_energies_in_r²SCAN_eV": ["Si bonded to H and 3 Si, 0.0 Å deep: 104.18", "Si bonded to 4 Si, 0.8 Å deep: 104.00"], "structure": {"about": "In Å, with z along the outward normal. The atoms with lines are numbered, and the rest of the species and the slab's nearest atoms follow.", "cell_ang": [[11.531, 0.0, 0.0], [-5.766, 9.986, 0.0], [0.0, 0.0, 25.0]], "atoms": ["Hf1 0.00 0.00 0.00", "N2 -1.87 -0.03 0.72", "C3 2.34 1.61 0.54", "C4 -2.60 -0.97 1.56", "C5 0.48 4.11 0.87", "Si6 0.00 0.00 -2.83", "C 3.30 -2.49 0.87", "C 2.15 -1.77 1.56", "N 0.97 -1.60 0.73", "C 0.21 -2.83 0.53", "H 3.61 -1.96 -0.02", "H 3.03 -3.51 0.58", "H 4.16 -2.56 1.55", "H 1.87 -2.31 2.48", "H 2.48 -0.78 1.88", "H 0.77 -3.59 -0.01", "H -0.69 -2.63 -0.07", "H -0.12 -3.25 1.49", "C 0.45 2.75 1.56", "N 0.90 1.64 0.73", "H -0.14 4.10 -0.02", "H 1.50 4.38 0.57", "H 0.11 4.88 1.54", "H 1.07 2.78 2.47", "H -0.57 2.53 1.89", "H 2.63 0.73 -0.07", "H 2.87 1.53 1.50", "H 2.72 2.48 0.00", "C -3.81 -1.62 0.88", "C -2.56 1.23 0.53", "H -4.29 -2.32 1.55", "H -3.50 -2.16 -0.02", "H -4.55 -0.88 0.58", "H -1.91 -1.76 1.88", "H -2.94 -0.46 2.47", "H -2.76 1.73 1.49", "H -3.50 1.13 -0.01", "H -1.94 1.92 -0.07", "H -3.90 -0.05 -1.63", "H 1.99 -3.36 -1.63", "H 1.90 3.40 -1.63", "H -1.99 -3.38 -1.61", "H -1.94 3.41 -1.61", "H 3.91 -0.04 -1.61", "Si -1.87 1.08 -3.80", "Si -0.01 -2.16 -3.80", "Si 1.87 1.08 -3.80", "H 5.76 -3.33 -1.59", "Si -3.84 0.00 -3.12", "Si 1.92 -3.33 -3.12", "Si 1.91 3.32 -3.12", "Si -1.93 3.33 -3.11", "Si -1.93 -3.34 -3.11", "Si 3.84 0.00 -3.11", "H -5.77 3.33 -1.60"]}, "run_times": ["the ground state of a slab in VASP, in PBEsol and then r²SCAN, with its answer to a field (108 atoms): 936 s on 16 vCPUs (AMD EPYC).", "the ground state of a slab in VASP, in PBEsol and then r²SCAN and then HSE06 (108 atoms): 1,532 s on 16 vCPUs (AMD EPYC).", "a core hole of a slab in VASP, in PBEsol and then r²SCAN, 6 runs (108 atoms): 318 to 599 s each on 16 vCPUs (AMD EPYC).", "a core hole of a slab in VASP, in PBEsol and then r²SCAN and then HSE06, 6 runs (108 atoms): 492 to 829 s each on 16 vCPUs (AMD EPYC, Intel Xeon)."]}